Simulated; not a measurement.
{"formula": "Mn6Fe6GeSi3", "space_group": "R-3m", "property": "electric field gradients and quadrupole couplings", "method": {"name": "r²SCAN", "program": "dft", "known_error": "In our tests on 74 crystals, none a known magnet or with a U, 83 quadrupole couplings lay typically 10% from the measured ones, but small ones can be far off, and in four salts with nearly degenerate d orbitals Fe's Mössbauer splittings were mostly 1.6 to 3 times too large."}, "notes": ["The gradients are for atoms at rest. Vzz is the tensor's principal value of largest size. A coupling is the size of eQVzz/h, for the isotope's tabulated quadrupole moment Q (Stone, IAEA, INDC(NDS)-0833, 2021). A site's number counts its element's sites in the structure's order.", "The gradients are those of the magnetic state, whose order, uneven filling of the orbitals or slight distortion can give a site a gradient or an asymmetry that the structure's symmetry forbids. Where it makes a site's atoms differ, the largest is given. An NQR line leaves out the hyperfine field of that order, which would split it.", "The remaining notes are on the crystal's structure and ground state.", "r²SCAN puts the magnetic metals Cr, Fe and Co too low in energy beside many of their compounds, so one that has been made can seem unstable, most of all where that element is among its competing phases.", "r²SCAN can give a metal moments that are too large, or that the real one lacks, and can choose the wrong order."], "structure": {"cell": {"a": 3.998, "c": 39.276}, "sites": [["Mn", "6c", 0, 0, 0.0638], ["Mn", "6c", 0, 0, 0.1257], ["Mn", "6c", 0, 0, 0.3738], ["Fe", "6c", 0, 0, 0.1865], ["Fe", "6c", 0, 0, 0.3106], ["Fe", "6c", 0, 0, 0.437], ["Ge", "3a", 0, 0, 0], ["Si", "3b", 0, 0, 0.5], ["Si", "6c", 0, 0, 0.2466]], "relaxed_in": "r²SCAN", "starting_structure": "a calculated one, made by putting other elements into a structure from the Materials Project or the Crystallography Open Database and relaxing it with the learned potential PET-OMat"}, "values": {"sites": {"Mn1": {"Vzz_1e21_V_per_m2": -0.12, "asymmetry": 0.0, "Vzz_axis": "along c (along its bonds to Ge and Mn)", "isotope": "55Mn", "quadrupole_coupling_size_MHz": 0.99, "highest_NQR_line_MHz": 0.297}, "Mn2": {"Vzz_1e21_V_per_m2": 1.12, "asymmetry": 0.0, "Vzz_axis": "along c (along its bonds to Fe and Mn)", "isotope": "55Mn", "quadrupole_coupling_size_MHz": 8.97, "highest_NQR_line_MHz": 2.69}, "Mn3": {"Vzz_1e21_V_per_m2": 0.35, "asymmetry": 0.0, "Vzz_axis": "along c (towards a neighbouring Fe)", "isotope": "55Mn", "quadrupole_coupling_size_MHz": 2.79, "highest_NQR_line_MHz": 0.838}, "Fe1": {"Vzz_1e21_V_per_m2": 0.94, "asymmetry": 0.0}, "Fe2": {"Vzz_1e21_V_per_m2": 1.31, "asymmetry": 0.0}, "Fe3": {"Vzz_1e21_V_per_m2": null}, "Ge": {"Vzz_1e21_V_per_m2": 0.24, "asymmetry": 0.0, "isotope": "73Ge", "quadrupole_coupling_size_MHz": 1.14, "highest_NQR_line_MHz": 0.191}, "Si1": {"Vzz_1e21_V_per_m2": 0.47, "asymmetry": 0.0}, "Si2": {"Vzz_1e21_V_per_m2": 0.14, "asymmetry": 0.0}}}, "ground_state": {"method": "r²SCAN", "program": "dft", "energy_above_hull_meV_per_atom": 87, "magnetic_order": "antiferromagnetic"}, "notes_on_the_results": {"notes": ["In 10²¹ V/m², Vzz comes out as +0.16 (asymmetry 0.00) at Fe3. That isn't given as a value, since it changes much with the k-points.", "By Löwdin's projections, Mn1's d orbitals hold 5.85 electrons, and dxy + dx²−y² − (dxz + dyz)/2 − dz² is 0.00, with z along the axis of Vzz; Mn2's d orbitals hold 5.75 electrons, and dxy + dx²−y² − (dxz + dyz)/2 − dz² is +0.03, with z along the axis of Vzz; Mn3's d orbitals hold 5.76 electrons, and dxy + dx²−y² − (dxz + dyz)/2 − dz² is +0.01, with z along the axis of Vzz. These counts move charge from anions to cations, so they compare only between sites with like neighbours, and to about 0.03 electron. A positive imbalance makes Vzz more positive, but uneven p orbitals, which aren't counted, often outweigh it.", "At Fe1, Fe2, Ge, Si1 and Si2, a coarser mesh of k-points may change the gradient by up to a quarter, or by 0.04 × 10²¹ V/m² where it is small."]}, "run_times": {"this_property": ["r²SCAN single point with electric field gradients, 2 runs (32 atoms, spin-polarised): 51 s (196 k-points) and 98 s (361 k-points) on 16 vCPUs (AMD EPYC).", "r²SCAN single point (32 atoms, 361 k-points, spin-polarised): 1.8 min on 16 vCPUs (AMD EPYC).", "Together these used 68 vCPU-minutes."]}}